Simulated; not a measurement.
{"formula": "Mo5Ge3", "space_group": "I4/mcm", "property": "orbital make-up of the electronic states", "method": {"name": "r²SCAN, with Löwdin's projections of the states", "program": "our DFT code", "known_error": "In our tests on 61 crystals, our DFT code and VASP agreed within 0.05 eV on a centre and 1 point on a share nine times in ten, but another choice of orbitals often changes a share by 10 to 60% of itself, and typically moves a centre by 0.1 eV, or by 0.3 for an early metal's d and 0.7 for a metal's p."}, "notes": ["Our DFT code projects the states on free atoms' orbitals, made orthogonal by Löwdin's method, and our own script averages over energy, so counts and shares are approximate.", "A shell's centre is the mean energy of the middle 80% of its filled states, over all its element's atoms, and its marks are the means around their 10% and 90% points. Its count includes its share of the bonds, so a formally empty shell has one too.", "Energies are from the Fermi level, and states are counted down to −17 eV. A shell may have gaps between its marks, so its centre is a mean and needn't be a level. Weight in a distant band can pull a mark far out, and the centre too.", "Densities of states are of both spins, and are converged to about 5%, except beside narrow peaks and in dips. Those at the Fermi level are averaged over about 0.1 eV, so beside a steep edge they take in its tail.", "The rest of the states lies in shells that aren't named, such as most elements' outer s, or in no orbital, as between the atoms. Most metals' empty p shells aren't projected on, so their neighbours' counts and shares take in part of that weight."], "structure": {"cell": {"a": 9.848, "c": 4.957}, "sites": [["Mo", "4b", 0, 0.5, 0.25], ["Mo", "16k", 0.0775, 0.2299, 0], ["Ge", "4a", 0, 0, 0.25], ["Ge", "8h", 0.1679, 0.6679, 0]], "relaxed_in": "r²SCAN", "starting_structure": "a calculated one from the Materials Project"}, "values": {"filled_shells": {"Mo 4d": {"electrons_per_atom": 5.3, "centre_eV": -2.99, "lower_mark_eV": -6.1, "upper_mark_eV": -0.7}, "Ge 4s": {"electrons_per_atom": 1.2, "centre_eV": -10.25, "lower_mark_eV": -12.1, "upper_mark_eV": -6.0}, "Ge 4p": {"electrons_per_atom": 2.8, "centre_eV": -4.57, "lower_mark_eV": -7.2, "upper_mark_eV": -2.2}}, "states_at_the_fermi_level_per_eV_per_atom": 0.53, "mean_states_per_eV_per_atom_in_ranges_from_the_fermi_level": {"−1.5 to 0 eV": 0.52, "−0.3 to 0 eV": 0.42, "0 to 0.3 eV": 0.75, "0 to 1.5 eV": 0.8}, "shares_at_the_fermi_level_percent": {"Mo 4d": 92, "Ge 4p": 4, "the rest": 3}, "states_at_the_fermi_level_per_eV_per_atom_of_its_element": {"Mo 4d": 0.78, "Ge 4s": 0.006, "Ge 4p": 0.062}}, "ground_state": {"method": "r²SCAN", "program": "our DFT code", "energy_above_hull_meV_per_atom": 47, "magnetic_order": "none"}, "notes_on_the_results": {"notes": ["Within 1.5 eV of the Fermi level the density of states, per eV and atom and averaged over about 0.1 eV, is highest (1.05) at +0.50 eV. Within 1.5 eV of the Fermi level it is lowest (0.39) at −0.15 eV."]}, "run_times": {"this_property": ["Our DFT code, r²SCAN single point with density of states (16 atoms, 8×8×8 k-mesh, 15×15×15 k-mesh for the density of states): 87 s on 16 vCPUs (Intel Xeon)."]}}